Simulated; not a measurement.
{"material": "amorphous Al₁O₀.₃₃N₀.₇₈ on GaN", "family": "amorphous insulators on GaN and silicon carbide", "design": {"channel": "GaN", "host": "Al", "guest": null, "share": 0.4, "nitrogen": 0.7}, "what": "band alignment of amorphous Al₁O₀.₃₃N₀.₇₈ on GaN(0001)", "method": "The line-up is the mean of 8 stacks in r²SCAN, and the insulator's edges are the median of 6 vibrating cells in dielectric-dependent PBE0. All were quenched with the learned potential PET-MAD. The channel's edges are HSE06's, with spin–orbit coupling. The code is our DFT code, but for the channel's lattice and spin–orbit shift and the permittivity, which are VASP's. The interfaces are abrupt, with no interlayer. A stack has a gap if r²SCAN gives it over 0.3 eV at its one k-point. The others are averaged in, and the barriers are unsound if they are the majority. VASP is version 6.6.1, in our patched build r9 for the channel, and our patched build r10 for the permittivity. Stacks and cells of the glass are tested by their structures, with limits of our own, and those that fail are left out of the means. A stack fails if no chain of bonds leads through its insulator, if it holds a molecule of N₂, or if it partly crystallised. A cell of the glass fails for either of the last two reasons, and also counts as partly crystallised if neighbouring cations' bond-order vectors q₆ overlap by over 0.5 on average. One with a bond between two anions is also run in r²SCAN on 2×2×2 k-points, and fails unless it has a gap of at least 0.5 eV there. Any that fail several tests are counted under only one. The method's own check against measurements was made without these tests. PET-MAD gives forces in two ways, as the gradient of its energy and by a quicker direct prediction, which needn't agree with it. The glass alone was quenched with the gradient. The stacks, and the glasses in the method's own check against measurements, were quenched with the direct forces. On average, the middles of the stacks' films are 97% as dense as the glass. The optical permittivity is from r²SCAN in VASP.", "check_against_measurements": {"summary": "Barriers for holes were compared with 18 photoemission values from three groups, mostly of simple oxides on GaN. A change of insulator within one group's values was 0.63 eV off, against 1.03 eV for predicting no change, but among the metal oxides alone it was hardly better than predicting no change. Barriers for electrons failed the same check (1.6 eV off, no better than no change), and oxynitrides, the interface's own dipole and the other properties are unchecked.", "properties": {"barrier for holes": {"bar": "missed, with an error in a change of 0.63 eV, where 0.5 was allowed and predicting no change gives 1.03", "least_change_taken_as_resolved": "0.65 eV"}}, "failed": {"barrier for electrons": "an error in a change of 1.63 eV, against a bar of 0.50 and 1.60 for predicting no change"}}, "known_limit": "Against 12 measured cases on GaN and SiC, ten of this method's conduction edges were within about 0.8 eV, as often high as low. MgO's was about 3 eV too low, and that of an oxide of Al and Ti 1.5 eV too high. So a change in the barrier for electrons between insulators was no better than predicting none.", "caveats": ["By our own rule, a cell is partly crystallised if its cations' strongest Bragg peak is over half a perfect crystal's. Glassy ones have 0.15 to 0.4 of it, and some lie between.", "The hybrid's gaps of these glasses can miss those of real films by about 2 eV either way. Silica's is 9.9 eV against a measured 8.9 (Afanas'ev and Stesmans, 2000), and MgO's barriers on GaN are 2.3 eV for holes and 0.1 for electrons, against a measured 1.2 and 2.8 (Supardan and colleagues, 2019)."], "percent_of_stacks_with_a_gap": null, "channel_gap_ev": 3.154, "values": {"electron_barrier_ev": null, "hole_barrier_ev": null, "insulator_gap_ev": 4.247, "density_g_cm3": 3.034, "optical_permittivity": 3.93}, "standard_errors_of_sampling": {"electron_barrier_ev": null, "hole_barrier_ev": null, "insulator_gap_ev": 0.084, "density_g_cm3": 0.021, "optical_permittivity": 0.024}, "tests_of_the_structures": {"stacks": {"calculated": 10, "passed": 8, "partly_crystallised": 2}, "cells_of_the_glass": {"calculated": 6, "passed": 6}}, "definitions": "The barrier for holes is the channel's valence edge less the insulator's, and that for electrons is the insulator's conduction edge less the channel's. By our own rule, the glass's valence edge passes over one filled level for every 20 anions, which in oxides usually puts it 0.2 to 0.7 eV under the highest, and with nitrogen can put it further. Its conduction edge passes over up to as many empty levels that are spread over fewer than ten atoms.", "notes_on_the_results": {"why_null": "Values of percent_of_stacks_with_a_gap, electron_barrier_ev and hole_barrier_ev that aren't known to be sound are left out."}, "run_times": ["r²SCAN and HSE06 on the channel's crystal in our DFT code (4 atoms): 11 s on 16 vCPUs (Intel Xeon).", "melt and quench of the insulator on the channel with PET-MAD, 10 runs (322 atoms): 879 to 2,201 s each on 16 vCPUs (AMD EPYC, Intel Xeon).", "r²SCAN relaxation of the stack in our DFT code, 10 runs (412 atoms): 277 to 486 s each on 16 vCPUs (AMD EPYC, Intel Xeon).", "melt, quench and vibrations of the glass with PET-MAD, on its energy's gradient, 6 runs (135 atoms): 4,483 to 4,625 s each on 4 vCPUs (AMD EPYC).", "r²SCAN relaxation of the glass in our DFT code, 6 runs (135 atoms): 66 to 176 s each on 16 vCPUs (AMD EPYC).", "levels of the glass in our DFT code, once with HSE06 and twice with dielectric-dependent PBE0, 6 runs (135 atoms): 134 to 224 s each on 16 vCPUs (AMD EPYC, Intel Xeon)."]}